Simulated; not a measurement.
{"material": "TiN on GaAs(110)", "family": "semiconductors under one contact", "design": {"semiconductor": "GaAs", "face": "(110)", "contact": "TiN"}, "name": "TiN on GaAs(110)", "semiconductor": "GaAs", "semiconductor_face": "(110)", "contact": "TiN", "contact_structure": "rock salt", "contact_space_group": "Fm-3m", "spin": "none, so any magnetic order is left out", "terminating_element": null, "segregated_element": null, "method": "Periodic cells of alternating semiconductor and contact, each with two interfaces and its own orientation of the contact, which takes the strain. The learned potential PET-MAD chose each cell's endings and arrangement. Our DFT code then relaxed all but the semiconductor's middle in r²SCAN (PAW, 480 eV). A barrier joins r²SCAN's Fermi level to the bulk's HSE06 band edges through the electrostatic potential in that middle, with spin–orbit coupling in the valence edge. It and the interface energy are means of the cell's two interfaces. The interface energy is against the bulk semiconductor and the strained contact, whose strain energy is the learned potential's, at the chemical potentials given, and against the pure element for any added atoms. A relaxation has settled once its forces are under 0.12 eV/Å and the next step promises under 0.03 eV, or once they are under 0.35 eV/Å and two steps have gained under 0.03 eV.", "check_against_measurements": {"summary": "The calculated electron barriers were compared with 84 published values, for cleanly laid metals and a few silicides on 16 semiconductors, and their difference between two semiconductors under one contact was 0.42 eV off (root mean square), or 0.38 eV without two partly finished cases. Diamond, SiC, GaN and ZnO were then set aside, as their barriers had been 0.6 to 1.2 eV off in separate checks of changing the contact, and on the other eleven it was 0.30 eV off, against 0.58 eV for predicting none, with barriers that were 0.16 eV too low on average, and nearly 0.4 eV on ZnS, ZnTe and CdTe. The difference between two contacts on one III–V crystal was worse than predicting none, and so was that between two nitrides or other such compounds on Si or Ge. On Ge, counting a later comparison, six of the seven contacts that were calculated under 0.35 eV measure 0.49 to 0.60. The ordered alloys, InAs, GaSb, AlSb, AlP, BP, BAs, BeTe, CdSe, the polar faces of CdS, compound contacts on any of these but Si and Ge, hole barriers, interface energies and the effect of changing the face are unchecked.", "properties": {"electron barrier": {"bar": "missed, with an error in a change of 0.42 eV, against a bar of 0.40 and 1.50 for predicting no change, once two partly finished cases are counted", "least_change_taken_as_resolved": "0.45 eV"}}, "failed": {"a barrier's change between two contacts on one III–V crystal": "an error in a change of 0.22 eV, against a bar of 0.40 and 0.17 for predicting no change", "a barrier's change between two nitrides or other such compounds on Si or Ge": "an error in a change of 0.36 eV, against a bar of 0.40 and 0.26 for predicting no change"}}, "notes": ["arsenic's chemical potential is against its layers as r²SCAN relaxed them, which lie much further apart than in grey arsenic", "every interface is clean and at 0 K; the search lets the outer 3 to 4 Å of each crystal mix, which for a reactive metal can take up most or all of the contact, as that may be only 11 Å thick", "the search is short and can miss the lowest arrangement, and the barriers have no image lowering or band bending", "the k-mesh is shifted to leave out the zone's centre, so states at a band's very edge aren't sampled; a negative barrier means that the Fermi level lies in the band, and its size is rough", "VASP supplied the band edges' small steps from the k-mesh to the true extrema, and the spin–orbit shift"], "caution": "Some of these results are doubtful; see the notes after them.", "electron_barrier_eV": 0.43, "hole_barrier_eV": 0.79, "hse06_band_gap_eV": 1.23, "interface_energy_J_per_m2": 1.77, "values_are": "means over the cells", "cells_without_a_result": 0, "barrier_standard_error_eV": 0.08, "barrier_standard_error_is": "from the 0.14 eV by which such a contact's cells usually scatter", "chemical_potentials_against_the_elements_eV": {"Ga": -0.45, "As": -0.45, "Ti": -1.95, "N": -1.95}, "cells": [{"contact_face": "(100)", "contact_strains_percent": [0.5, -5.3], "area_angstrom2": 68.2, "formula": "As45Ga45N56Ti56", "electron_barrier_eV": 0.45, "hole_barrier_eV": 0.77, "interface_energy_J_per_m2": 1.61, "k_mesh": [6, 2, 1], "largest_force_eV_per_angstrom": 0.111, "relaxation_settled": true, "thickest_mixed_layer_angstrom": 0.0, "contact_atoms": 112, "contact_atoms_over_3.6_angstrom_from_the_semiconductors": 90, "structure_from_the_learned_potential": {"lattice_angstrom": [[0.0, 5.671, 0.0], [-12.029, 0.0, 0.0], [5.008, -0.012, 46.761]], "species": ["N", "N", "N", "N", "N", "Ti", "Ti", "Ti", "Ti", "N", "N", "N", "Ti", "Ti", "Ti", "Ti", "Ti", "Ti", "Ti", "Ti", "N", "N", "Ti", "Ti", "Ti", "Ti", "N", "N", "N", "N", "N", "N", "Ga", "As", "As", "As", "Ga", "Ga", "Ga", "Ga", "As", "Ga", "As", "As", "As", "As", "As", "Ga", "Ga", "Ga", "Ga", "Ga", "Ga", "As", "As", "As", "Ga", "As", "Ga", "As", "Ga", "As", "Ga", "As", "Ga", "As", "Ga", "As", "Ga", "As", "Ga", "As", "Ga", "As", "Ga", "As", "Ga", "As", "Ga", "As", "Ga", "As", "Ga", "As", "Ga", "As", "Ga", "As", "Ga", "As", "Ga", "As", "Ga", "As", "Ga", "As", "Ga", "As", "As", "As", "As", "Ga", "Ga", "Ga", "Ga", "Ga", "Ga", "As", "As", "As", "As", "As", "Ga", "As", "Ga", "Ga", "Ga", "Ga", "As", "As", "As", "Ga", "N", "N", "N", "N", "N", "N", "Ti", "Ti", "Ti", "Ti", "N", "N", "Ti", "Ti", "Ti", "Ti", "Ti", "Ti", "Ti", "Ti", "N", "N", "N", "Ti", "Ti", "Ti", "Ti", "N", "N", "N", "N", "N", "N", "N", "N", "N", "N", "N", "N", "N", "Ti", "Ti", "Ti", "Ti", "Ti", "Ti", "Ti", "Ti", "N", "N", "N", "N", "N", "N", "N", "N", "Ti", "Ti", "Ti", "Ti", "Ti", "Ti", "Ti", "Ti", "N", "N", "N", "N", "N", "N", "N", "N", "Ti", "Ti", "Ti", "Ti", "Ti", "Ti", "Ti", "Ti"], "cartesian_positions_angstrom": [[-4.005, 4.798, -19.104], [-4.006, 1.963, -19.104], [-7.018, 4.796, -19.095], [-0.992, 4.796, -19.088], [-10.019, 4.797, -19.07], [-5.51, 0.546, -19.143], [-2.505, 0.546, -19.138], [-5.508, 3.383, -19.133], [-2.506, 3.382, -19.129], [-0.999, 1.965, -19.06], [-7.011, 1.965, -19.067], [-10.019, 1.963, -19.048], [-11.523, 0.562, -19.096], [-8.519, 0.562, -19.1], [-11.522, 3.366, -19.09], [-8.522, 3.366, -19.094], [-7.008, 4.802, -17.09], [-1.003, 4.801, -17.084], [-4.008, 1.958, -17.081], [-10.019, 4.798, -17.061], [-5.509, 0.541, -17.03], [-2.504, 0.54, -17.026], [-4.005, 4.793, -16.968], [-1.03, 1.967, -16.925], [-6.984, 1.967, -16.928], [-10.021, 1.967, -16.914], [-5.498, 3.39, -16.952], [-2.514, 3.39, -16.948], [-8.501, 0.54, -16.931], [-11.538, 0.54, -16.927], [-11.536, 3.389, -16.872], [-8.503, 3.389, -16.876], [-4.008, 5.525, -14.29], [-1.959, 1.51, -14.204], [-6.057, 1.509, -14.203], [-10.022, 1.487, -14.141], [-7.997, 0.312, -13.548], [-0.02, 0.313, -13.545], [-2.043, 2.819, -12.114], [-5.967, 2.819, -12.114], [-4.006, 4.286, -12.118], [-10.019, 2.842, -12.05], [-0.009, 4.213, -11.948], [-7.999, 4.213, -11.95], [-6.0, 1.422, -10.066], [-2.014, 1.422, -10.066], [-10.021, 1.422, -10.03], [-4.007, 5.644, -10.069], [-0.01, 5.685, -9.965], [-8.004, 5.685, -9.966], [-2.022, 2.822, -8.036], [-5.995, 2.822, -8.036], [-10.023, 2.842, -8.017], [-4.008, 4.259, -8.034], [-0.01, 4.24, -8.0], [-8.007, 4.24, -8.001], [0.0, 0.0, -6.015], [-2.005, 1.418, -6.015], [-8.019, 0.0, -6.015], [-10.024, 1.418, -6.015], [-4.01, 0.0, -6.015], [-6.015, 1.418, -6.015], [-10.024, 2.835, -4.01], [0.0, 4.253, -4.01], [-6.015, 2.835, -4.01], [-8.019, 4.253, -4.01], [-2.005, 2.835, -4.01], [-4.01, 4.253, -4.01], [-8.019, 0.0, -2.005], [-10.024, 1.418, -2.005], [-4.01, 0.0, -2.005], [-6.015, 1.418, -2.005], [0.0, 0.0, -2.005], [-2.005, 1.418, -2.005], [-6.015, 2.835, 0.0], [-8.019, 4.253, 0.0], [-2.005, 2.835, 0.0], [-4.01, 4.253, 0.0], [-10.024, 2.835, 0.0], [-12.029, 4.253, 0.0], [-4.01, 0.0, 2.005], [-6.015, 1.418, 2.005], [0.0, 0.0, 2.005], [-2.005, 1.418, 2.005], [-8.019, 0.0, 2.005], [-10.024, 1.418, 2.005], [-2.005, 2.835, 4.01], [-4.01, 4.253, 4.01], [-10.024, 2.835, 4.01], [-12.029, 4.253, 4.01], [-6.015, 2.835, 4.01], [-8.019, 4.253, 4.01], [0.0, 0.0, 6.015], [-2.005, 1.418, 6.015], [-8.019, 0.0, 6.015], [-10.024, 1.418, 6.015], [-4.01, 0.0, 6.015], [-6.015, 1.418, 6.015], [-12.019, 4.238, 7.999], [-4.022, 4.239, 8.0], [-8.021, 4.256, 8.033], [-2.007, 2.84, 8.017], [-6.034, 2.819, 8.037], [-10.008, 2.819, 8.037], [-12.017, 5.68, 9.966], [-4.025, 5.681, 9.966], [-8.021, 5.64, 10.068], [-2.006, 1.417, 10.029], [-6.03, 1.418, 10.067], [-10.012, 1.417, 10.065], [-12.018, 4.203, 11.945], [-4.03, 4.205, 11.946], [-2.01, 2.837, 12.048], [-8.024, 4.284, 12.121], [-9.983, 2.812, 12.113], [-6.065, 2.813, 12.118], [-12.012, 0.305, 13.535], [-4.03, 0.308, 13.537], [-2.006, 1.48, 14.14], [-10.075, 1.5, 14.202], [-5.97, 1.501, 14.204], [-8.021, 5.516, 14.29], [-3.522, 3.378, 16.871], [-0.489, 3.378, 16.868], [-0.488, 0.528, 16.923], [-3.525, 0.528, 16.926], [-6.529, 3.379, 16.947], [-9.511, 3.379, 16.943], [-2.007, 1.955, 16.912], [-10.998, 1.956, 16.924], [-5.046, 1.955, 16.93], [-8.02, 4.782, 16.966], [-6.518, 0.528, 17.027], [-9.522, 0.53, 17.024], [-2.006, 4.787, 17.058], [-8.021, 1.946, 17.077], [-5.017, 4.789, 17.087], [-11.024, 4.79, 17.082], [-0.508, 3.353, 19.086], [-3.509, 3.353, 19.09], [-3.51, 0.548, 19.096], [-0.506, 0.549, 19.092], [-2.007, 1.95, 19.044], [-11.026, 1.953, 19.057], [-5.015, 1.953, 19.063], [-6.522, 3.369, 19.13], [-9.523, 3.37, 19.126], [-6.52, 0.533, 19.14], [-9.525, 0.533, 19.137], [-2.007, 4.785, 19.066], [-5.008, 4.783, 19.091], [-11.034, 4.783, 19.084], [-8.021, 1.951, 19.1], [-8.02, 4.786, 19.1], [-6.514, 3.367, 21.267], [-3.509, 3.368, 21.244], [-0.505, 3.367, 21.237], [-9.526, 3.367, 21.26], [-6.514, 0.533, 21.273], [-3.509, 0.533, 21.248], [-0.505, 0.533, 21.24], [-9.526, 0.533, 21.266], [-5.014, 4.786, 21.214], [-2.01, 4.787, 21.191], [-11.032, 4.786, 21.205], [-8.021, 4.786, 21.236], [-5.012, 1.952, 21.212], [-2.01, 1.951, 21.189], [-11.034, 1.952, 21.205], [-8.021, 1.952, 21.221], [-5.01, 1.95, 23.389], [-2.007, 1.95, 23.367], [-11.029, 1.95, 23.369], [-8.018, 1.95, 23.387], [-5.01, 4.785, 23.388], [-2.008, 4.785, 23.368], [-11.03, 4.785, 23.365], [-8.017, 4.785, 23.392], [-3.51, 3.369, 23.38], [-0.506, 3.369, 23.371], [-9.525, 3.37, 23.38], [-6.514, 3.369, 23.39], [-3.51, 0.534, 23.38], [-0.506, 0.533, 23.37], [-9.525, 0.533, 23.38], [-6.514, 0.533, 23.391], [-3.509, 0.534, 25.508], [-0.504, 0.534, 25.484], [-9.522, 0.534, 25.492], [-6.513, 0.534, 25.516], [-3.509, 3.368, 25.512], [-0.504, 3.368, 25.49], [-9.522, 3.368, 25.498], [-6.513, 3.368, 25.52], [-2.01, 1.952, 25.548], [-11.03, 1.953, 25.54], [-8.018, 1.953, 25.556], [-5.012, 1.952, 25.572], [-2.008, 4.787, 25.547], [-11.03, 4.787, 25.524], [-8.019, 4.787, 25.556], [-5.012, 4.788, 25.57]]}, "structure_relaxed_in_r2scan": {"lattice_angstrom": [[0.0, 5.671, 0.0], [-12.029, 0.0, 0.0], [5.004, -0.009, 46.72]], "species": ["N", "N", "N", "N", "N", "Ti", "Ti", "Ti", "Ti", "N", "N", "N", "Ti", "Ti", "Ti", "Ti", "Ti", "Ti", "Ti", "Ti", "N", "N", "Ti", "Ti", "Ti", "Ti", "N", "N", "N", "N", "N", "N", "Ga", "As", "As", "As", "Ga", "Ga", "Ga", "Ga", "As", "Ga", "As", "As", "As", "As", "As", "Ga", "Ga", "Ga", "Ga", "Ga", "Ga", "As", "As", "As", "Ga", "As", "Ga", "As", "Ga", "As", "Ga", "As", "Ga", "As", "Ga", "As", "Ga", "As", "Ga", "As", "Ga", "As", "Ga", "As", "Ga", "As", "Ga", "As", "Ga", "As", "Ga", "As", "Ga", "As", "Ga", "As", "Ga", "As", "Ga", "As", "Ga", "As", "Ga", "As", "Ga", "As", "As", "As", "As", "Ga", "Ga", "Ga", "Ga", "Ga", "Ga", "As", "As", "As", "As", "As", "Ga", "As", "Ga", "Ga", "Ga", "Ga", "As", "As", "As", "Ga", "N", "N", "N", "N", "N", "N", "Ti", "Ti", "Ti", "Ti", "N", "N", "Ti", "Ti", "Ti", "Ti", "Ti", "Ti", "Ti", "Ti", "N", "N", "N", "Ti", "Ti", "Ti", "Ti", "N", "N", "N", "N", "N", "N", "N", "N", "N", "N", "N", "N", "N", "Ti", "Ti", "Ti", "Ti", "Ti", "Ti", "Ti", "Ti", "N", "N", "N", "N", "N", "N", "N", "N", "Ti", "Ti", "Ti", "Ti", "Ti", "Ti", "Ti", "Ti", "N", "N", "N", "N", "N", "N", "N", "N", "Ti", "Ti", "Ti", "Ti", "Ti", "Ti", "Ti", "Ti"], "cartesian_positions_angstrom": [[-4.005, 4.792, -19.096], [-4.004, 1.958, -19.088], [-7.019, 4.794, -19.077], [-0.989, 4.793, -19.073], [-10.017, 4.795, -19.054], [-5.502, 0.543, -19.095], [-2.508, 0.541, -19.097], [-5.504, 3.372, -19.092], [-2.507, 3.374, -19.095], [-1.002, 1.96, -19.048], [-7.005, 1.959, -19.056], [-10.017, 1.959, -19.051], [-11.519, 0.562, -19.062], [-8.515, 0.564, -19.058], [-11.516, 3.356, -19.059], [-8.518, 3.354, -19.054], [-6.999, 4.788, -17.049], [-1.008, 4.788, -17.049], [-4.005, 1.961, -17.042], [-10.02, 4.795, -17.035], [-5.504, 0.531, -17.032], [-2.504, 0.531, -17.031], [-4.001, 4.79, -16.925], [-1.029, 1.958, -16.914], [-6.979, 1.959, -16.904], [-10.016, 1.964, -16.895], [-5.497, 3.386, -16.96], [-2.511, 3.386, -16.96], [-8.498, 0.53, -16.923], [-11.538, 0.532, -16.923], [-11.534, 3.382, -16.898], [-8.501, 3.382, -16.897], [-4.004, 5.523, -14.31], [-1.973, 1.505, -14.202], [-6.04, 1.502, -14.203], [-10.021, 1.516, -14.129], [-8.002, 0.346, -13.532], [-0.012, 0.347, -13.532], [-2.046, 2.816, -12.118], [-5.967, 2.816, -12.118], [-4.006, 4.293, -12.123], [-10.021, 2.86, -12.028], [-0.016, 4.22, -11.956], [-7.997, 4.219, -11.956], [-5.995, 1.424, -10.063], [-2.019, 1.424, -10.062], [-10.022, 1.422, -10.024], [-4.007, 5.638, -10.066], [-0.011, 5.689, -9.971], [-8.004, 5.689, -9.972], [-2.021, 2.823, -8.036], [-5.996, 2.823, -8.036], [-10.023, 2.842, -8.018], [-4.008, 4.259, -8.028], [-0.009, 4.242, -8.002], [-8.008, 4.242, -8.002], [0.0, 0.0, -6.015], [-2.005, 1.418, -6.015], [-8.019, 0.0, -6.015], [-10.024, 1.418, -6.015], [-4.01, 0.0, -6.015], [-6.015, 1.418, -6.015], [-10.024, 2.835, -4.01], [0.0, 4.253, -4.01], [-6.015, 2.835, -4.01], [-8.019, 4.253, -4.01], [-2.005, 2.835, -4.01], [-4.01, 4.253, -4.01], [-8.019, 0.0, -2.005], [-10.024, 1.418, -2.005], [-4.01, 0.0, -2.005], [-6.015, 1.418, -2.005], [0.0, 0.0, -2.005], [-2.005, 1.418, -2.005], [-6.015, 2.835, 0.0], [-8.019, 4.253, 0.0], [-2.005, 2.835, 0.0], [-4.01, 4.253, 0.0], [-10.024, 2.835, 0.0], [-12.029, 4.253, 0.0], [-4.01, 0.0, 2.005], [-6.015, 1.418, 2.005], [0.0, 0.0, 2.005], [-2.005, 1.418, 2.005], [-8.019, 0.0, 2.005], [-10.024, 1.418, 2.005], [-2.005, 2.835, 4.01], [-4.01, 4.253, 4.01], [-10.024, 2.835, 4.01], [-12.029, 4.253, 4.01], [-6.015, 2.835, 4.01], [-8.019, 4.253, 4.01], [0.0, 0.0, 6.015], [-2.005, 1.418, 6.015], [-8.019, 0.0, 6.015], [-10.024, 1.418, 6.015], [-4.01, 0.0, 6.015], [-6.015, 1.418, 6.015], [-12.02, 4.242, 8.003], [-4.021, 4.242, 8.003], [-8.02, 4.259, 8.03], [-2.006, 2.842, 8.019], [-6.033, 2.822, 8.038], [-10.008, 2.822, 8.038], [-12.017, 5.687, 9.974], [-4.024, 5.687, 9.974], [-8.02, 5.637, 10.069], [-2.006, 1.42, 10.026], [-6.032, 1.422, 10.065], [-10.008, 1.423, 10.064], [-12.01, 4.217, 11.958], [-4.03, 4.217, 11.959], [-2.006, 2.858, 12.032], [-8.02, 4.29, 12.127], [-9.98, 2.812, 12.123], [-6.06, 2.812, 12.123], [-12.015, 0.344, 13.536], [-4.024, 0.343, 13.536], [-2.006, 1.513, 14.134], [-10.054, 1.5, 14.208], [-5.986, 1.498, 14.208], [-8.022, 5.518, 14.317], [-3.522, 3.373, 16.907], [-0.49, 3.373, 16.907], [-0.486, 0.523, 16.932], [-3.526, 0.521, 16.931], [-6.527, 3.377, 16.969], [-9.513, 3.377, 16.969], [-2.008, 1.954, 16.904], [-10.995, 1.949, 16.923], [-5.045, 1.95, 16.914], [-8.023, 4.781, 16.933], [-6.52, 0.522, 17.04], [-9.52, 0.522, 17.04], [-2.004, 4.785, 17.045], [-8.019, 1.952, 17.051], [-5.024, 4.778, 17.059], [-11.016, 4.779, 17.058], [-0.508, 3.347, 19.068], [-3.505, 3.345, 19.063], [-3.509, 0.554, 19.067], [-0.505, 0.553, 19.071], [-2.006, 1.95, 19.06], [-11.022, 1.95, 19.058], [-5.019, 1.95, 19.065], [-6.52, 3.363, 19.102], [-9.517, 3.365, 19.104], [-6.521, 0.534, 19.104], [-9.517, 0.532, 19.106], [-2.007, 4.786, 19.064], [-5.005, 4.784, 19.087], [-11.035, 4.784, 19.083], [-8.019, 1.949, 19.098], [-8.019, 4.784, 19.105], [-6.515, 3.368, 21.239], [-3.511, 3.367, 21.216], [-0.505, 3.368, 21.212], [-9.524, 3.369, 21.235], [-6.514, 0.533, 21.243], [-3.51, 0.533, 21.217], [-0.505, 0.533, 21.211], [-9.525, 0.533, 21.238], [-5.01, 4.786, 21.239], [-2.009, 4.784, 21.211], [-11.033, 4.786, 21.245], [-8.018, 4.786, 21.27], [-5.007, 1.951, 21.247], [-2.007, 1.95, 21.24], [-11.036, 1.952, 21.222], [-8.02, 1.951, 21.225], [-5.009, 1.952, 23.373], [-2.01, 1.951, 23.357], [-11.031, 1.952, 23.359], [-8.017, 1.952, 23.371], [-5.013, 4.785, 23.372], [-2.006, 4.785, 23.359], [-11.028, 4.785, 23.354], [-8.02, 4.786, 23.376], [-3.509, 3.372, 23.366], [-0.506, 3.37, 23.357], [-9.524, 3.366, 23.365], [-6.513, 3.37, 23.375], [-3.509, 0.528, 23.365], [-0.506, 0.532, 23.352], [-9.524, 0.535, 23.366], [-6.512, 0.532, 23.378], [-3.51, 0.534, 25.513], [-0.506, 0.534, 25.487], [-9.524, 0.534, 25.493], [-6.515, 0.533, 25.519], [-3.509, 3.368, 25.515], [-0.505, 3.369, 25.492], [-9.525, 3.369, 25.495], [-6.515, 3.368, 25.519], [-2.013, 1.952, 25.483], [-11.03, 1.952, 25.506], [-8.013, 1.952, 25.508], [-5.013, 1.951, 25.491], [-2.01, 4.786, 25.491], [-11.031, 4.787, 25.46], [-8.017, 4.786, 25.486], [-5.011, 4.784, 25.52]]}}, {"contact_face": "(111)", "contact_strains_percent": [6.6, -0.0], "area_angstrom2": 90.9, "formula": "As62Ga60N55Ti66", "electron_barrier_eV": 0.31, "hole_barrier_eV": 0.92, "interface_energy_J_per_m2": 1.81, "k_mesh": [4, 2, 1], "largest_force_eV_per_angstrom": 0.086, "relaxation_settled": true, "thickest_mixed_layer_angstrom": 0.0, "contact_atoms": 121, "contact_atoms_over_3.6_angstrom_from_the_semiconductors": 78, "structure_from_the_learned_potential": {"lattice_angstrom": [[8.019, 0.0, 0.0], [0.0, 11.341, 0.0], [1.668, -2.783, 44.466]], "species": ["Ti", "Ti", "Ti", "Ti", "Ti", "Ti", "Ti", "Ti", "Ti", "Ti", "Ti", "N", "N", "N", "N", "N", "N", "N", "N", "N", "N", "N", "Ti", "Ti", "Ti", "Ti", "Ti", "Ti", "Ti", "Ti", "Ti", "Ti", "Ti", "As", "As", "As", "As", "Ga", "Ga", "As", "Ga", "Ga", "Ga", "Ga", "Ga", "As", "As", "Ga", "As", "As", "As", "As", "Ga", "Ga", "As", "As", "Ga", "Ga", "Ga", "Ga", "Ga", "Ga", "As", "As", "As", "As", "Ga", "As", "Ga", "As", "Ga", "As", "Ga", "As", "Ga", "As", "Ga", "As", "Ga", "As", "Ga", "As", "Ga", "As", "Ga", "As", "Ga", "As", "Ga", "As", "Ga", "As", "Ga", "As", "Ga", "As", "Ga", "As", "Ga", "As", "Ga", "As", "Ga", "As", "Ga", "As", "Ga", "As", "Ga", "As", "Ga", "As", "Ga", "As", "Ga", "As", "Ga", "As", "Ga", "As", "Ga", "As", "As", "As", "As", "As", "Ga", "Ga", "Ga", "Ga", "Ga", "Ga", "As", "Ga", "As", "Ga", "As", "As", "As", "As", "Ga", "As", "As", "Ga", "Ga", "Ga", "Ga", "Ga", "Ga", "As", "Ga", "As", "As", "As", "As", "Ti", "Ti", "Ti", "Ti", "Ti", "Ti", "Ti", "Ti", "Ti", "Ti", "Ti", "N", "N", "N", "N", "N", "N", "N", "N", "N", "N", "N", "Ti", "Ti", "Ti", "Ti", "Ti", "Ti", "Ti", "Ti", "Ti", "Ti", "Ti", "N", "N", "N", "N", "N", "N", "N", "N", "N", "N", "N", "Ti", "Ti", "Ti", "Ti", "Ti", "Ti", "Ti", "Ti", "Ti", "Ti", "Ti", "N", "N", "N", "N", "N", "N", "N", "N", "N", "N", "N", "Ti", "Ti", "Ti", "Ti", "Ti", "Ti", "Ti", "Ti", "Ti", "Ti", "Ti", "N", "N", "N", "N", "N", "N", "N", "N", "N", "N", "N"], "cartesian_positions_angstrom": [[5.866, 11.516, -18.693], [2.942, 10.462, -18.65], [0.076, 9.421, -18.639], [0.781, 1.224, -18.623], [3.694, 2.233, -18.613], [5.148, 8.395, -18.608], [1.507, 4.297, -18.595], [7.341, 6.347, -18.589], [2.26, 7.399, -18.59], [6.621, 3.291, -18.584], [4.446, 5.342, -18.576], [6.363, 9.764, -17.493], [1.984, 2.562, -17.463], [1.256, 10.802, -17.464], [4.15, 0.52, -17.457], [7.108, 1.576, -17.424], [3.449, 8.741, -17.408], [5.648, 6.704, -17.392], [7.823, 4.642, -17.389], [0.547, 7.743, -17.394], [2.749, 5.687, -17.391], [4.917, 3.62, -17.386], [7.502, 11.125, -16.483], [4.664, 10.2, -16.45], [5.435, 1.858, -16.354], [3.199, 3.942, -16.344], [1.063, 6.065, -16.339], [2.425, 0.8, -16.344], [6.854, 8.107, -16.327], [1.775, 9.124, -16.253], [0.331, 2.982, -16.226], [3.945, 7.046, -16.211], [6.127, 4.99, -16.204], [5.883, 11.337, -14.494], [6.489, 3.024, -14.434], [2.306, 2.401, -14.431], [2.061, 7.336, -14.283], [0.214, 10.112, -14.284], [3.297, 10.518, -14.24], [5.879, 7.124, -14.176], [4.018, 5.304, -14.166], [7.922, 5.38, -14.118], [2.076, 2.972, -12.055], [5.887, 8.394, -12.014], [6.126, 3.089, -11.992], [3.843, 9.781, -11.999], [7.992, 9.664, -11.956], [1.954, 8.268, -11.898], [4.054, 4.382, -11.923], [0.122, 4.443, -11.878], [6.018, 1.406, -10.184], [1.995, 1.427, -10.144], [8.021, 11.333, -10.102], [3.983, 11.35, -10.096], [6.006, 7.084, -9.96], [2.04, 7.021, -9.862], [4.046, 5.675, -9.877], [0.015, 5.727, -9.857], [6.016, 2.762, -8.064], [1.994, 2.797, -8.046], [6.019, 8.544, -7.996], [2.023, 8.566, -7.976], [0.004, 9.96, -8.046], [4.026, 9.973, -8.044], [4.019, 4.178, -7.983], [8.002, 4.197, -7.983], [0.0, 0.0, -6.015], [6.015, 7.088, -6.015], [0.0, 5.671, -6.015], [6.015, 1.418, -6.015], [4.01, 0.0, -6.015], [2.005, 7.088, -6.015], [4.01, 5.671, -6.015], [2.005, 1.418, -6.015], [2.005, 2.835, -4.01], [0.0, 9.924, -4.01], [2.005, 8.506, -4.01], [0.0, 4.253, -4.01], [6.015, 2.835, -4.01], [4.01, 9.924, -4.01], [6.015, 8.506, -4.01], [4.01, 4.253, -4.01], [4.01, 5.671, -2.005], [2.005, 1.418, -2.005], [4.01, 11.341, -2.005], [2.005, 7.088, -2.005], [8.019, 5.671, -2.005], [6.015, 1.418, -2.005], [8.019, 11.341, -2.005], [6.015, 7.088, -2.005], [6.015, 8.506, 0.0], [4.01, 4.253, 0.0], [6.015, 2.835, 0.0], [4.01, 9.924, 0.0], [2.005, 8.506, 0.0], [0.0, 4.253, 0.0], [2.005, 2.835, 0.0], [0.0, 9.924, 0.0], [0.0, 0.0, 2.005], [6.015, 7.088, 2.005], [0.0, 5.671, 2.005], [6.015, 1.418, 2.005], [4.01, 0.0, 2.005], [2.005, 7.088, 2.005], [4.01, 5.671, 2.005], [2.005, 1.418, 2.005], [2.005, 2.835, 4.01], [0.0, 9.924, 4.01], [2.005, 8.506, 4.01], [0.0, 4.253, 4.01], [6.015, 2.835, 4.01], [4.01, 9.924, 4.01], [6.015, 8.506, 4.01], [4.01, 4.253, 4.01], [4.01, 5.671, 6.015], [2.005, 1.418, 6.015], [4.01, 0.0, 6.015], [2.005, 7.088, 6.015], [0.0, 5.671, 6.015], [6.015, 1.418, 6.015], [0.0, 0.0, 6.015], [6.015, 7.088, 6.015], [0.014, 4.181, 7.974], [3.995, 4.194, 7.993], [0.006, 9.956, 8.039], [4.0, 9.97, 8.049], [6.007, 8.566, 7.976], [2.009, 8.539, 8.0], [6.009, 2.797, 8.044], [2.009, 2.762, 8.064], [0.014, 5.71, 9.838], [4.0, 5.698, 9.891], [6.019, 7.021, 9.862], [8.004, 11.332, 10.082], [2.004, 7.089, 9.977], [4.008, 11.349, 10.103], [6.013, 1.414, 10.131], [1.99, 1.413, 10.19], [7.968, 4.436, 11.877], [4.057, 4.377, 11.917], [6.032, 8.273, 11.894], [4.08, 9.699, 11.963], [7.954, 9.755, 11.999], [1.982, 3.107, 12.002], [6.038, 2.957, 12.038], [1.99, 8.394, 12.045], [7.986, 5.373, 14.112], [3.964, 5.304, 14.155], [7.548, 10.503, 14.255], [1.958, 7.065, 14.212], [4.498, 10.151, 14.278], [6.027, 7.381, 14.273], [6.106, 2.372, 14.42], [2.113, 11.275, 14.505], [1.916, 3.146, 14.485], [0.063, 7.018, 16.214], [7.423, 3.834, 16.246], [4.416, 2.956, 16.259], [2.264, 4.996, 16.267], [5.929, 9.107, 16.291], [6.596, 0.798, 16.321], [2.994, 8.082, 16.331], [5.214, 5.997, 16.35], [1.58, 1.767, 16.449], [0.829, 10.16, 16.483], [3.687, 11.118, 16.5], [5.687, 4.247, 17.358], [0.568, 5.306, 17.392], [3.494, 6.359, 17.395], [7.847, 2.166, 17.41], [1.305, 8.384, 17.415], [4.934, 1.202, 17.42], [6.414, 7.379, 17.444], [2.747, 3.253, 17.468], [4.227, 9.41, 17.493], [7.108, 10.446, 17.503], [2.026, 11.463, 17.618], [6.141, 2.554, 18.589], [6.897, 5.626, 18.579], [1.775, 6.672, 18.596], [7.608, 8.704, 18.622], [3.97, 4.616, 18.602], [1.042, 3.591, 18.611], [4.701, 7.708, 18.621], [5.429, 10.792, 18.666], [3.26, 1.542, 18.679], [0.288, 0.495, 18.684], [2.514, 9.738, 18.702], [2.991, 8.02, 19.853], [0.075, 7.001, 19.83], [5.185, 5.978, 19.827], [3.724, 11.142, 19.886], [0.79, 10.097, 19.879], [5.908, 9.069, 19.857], [4.456, 2.912, 19.845], [1.526, 1.879, 19.868], [6.616, 0.843, 19.864], [2.26, 4.956, 19.826], [7.359, 3.923, 19.824], [2.01, 11.492, 21.08], [7.111, 10.452, 21.073], [4.198, 9.421, 21.071], [2.735, 3.244, 21.056], [7.836, 2.216, 21.059], [4.925, 1.183, 21.067], [3.466, 6.321, 21.044], [0.548, 5.296, 21.042], [5.653, 4.268, 21.039], [1.277, 8.38, 21.062], [6.383, 7.348, 21.045], [2.481, 9.761, 22.248], [7.584, 8.724, 22.241], [4.672, 7.69, 22.237], [3.21, 1.525, 22.253], [0.292, 0.494, 22.251], [5.396, 10.799, 22.252], [3.944, 4.604, 22.238], [1.023, 3.579, 22.242], [6.126, 2.552, 22.249], [1.753, 6.655, 22.235], [6.858, 5.629, 22.233], [1.494, 1.862, 23.439], [6.599, 0.83, 23.444], [3.682, 11.142, 23.436], [2.224, 4.94, 23.427], [7.328, 3.916, 23.431], [4.41, 2.888, 23.439], [2.945, 8.036, 23.421], [0.033, 7.002, 23.421], [5.143, 5.975, 23.423], [0.762, 10.107, 23.43], [5.867, 9.07, 23.428], [1.971, 11.493, 24.643], [7.08, 10.468, 24.633], [4.158, 9.415, 24.628], [2.707, 3.234, 24.651], [7.81, 2.208, 24.653], [4.894, 1.182, 24.651], [3.44, 6.304, 24.624], [0.517, 5.275, 24.635], [5.622, 4.253, 24.644], [1.249, 8.379, 24.616], [6.342, 7.336, 24.617]]}, "structure_relaxed_in_r2scan": {"lattice_angstrom": [[8.019, 0.0, 0.0], [0.0, 11.341, 0.0], [1.695, -2.759, 44.497]], "species": ["Ti", "Ti", "Ti", "Ti", "Ti", "Ti", "Ti", "Ti", "Ti", "Ti", "Ti", "N", "N", "N", "N", "N", "N", "N", "N", "N", "N", "N", "Ti", "Ti", "Ti", "Ti", "Ti", "Ti", "Ti", "Ti", "Ti", "Ti", "Ti", "As", "As", "As", "As", "Ga", "Ga", "As", "Ga", "Ga", "Ga", "Ga", "Ga", "As", "As", "Ga", "As", "As", "As", "As", "Ga", "Ga", "As", "As", "Ga", "Ga", "Ga", "Ga", "Ga", "Ga", "As", "As", "As", "As", "Ga", "As", "Ga", "As", "Ga", "As", "Ga", "As", "Ga", "As", "Ga", "As", "Ga", "As", "Ga", "As", "Ga", "As", "Ga", "As", "Ga", "As", "Ga", "As", "Ga", "As", "Ga", "As", "Ga", "As", "Ga", "As", "Ga", "As", "Ga", "As", "Ga", "As", "Ga", "As", "Ga", "As", "Ga", "As", "Ga", "As", "Ga", "As", "Ga", "As", "Ga", "As", "Ga", "As", "Ga", "As", "As", "As", "As", "As", "Ga", "Ga", "Ga", "Ga", "Ga", "Ga", "As", "Ga", "As", "Ga", "As", "As", "As", "As", "Ga", "As", "As", "Ga", "Ga", "Ga", "Ga", "Ga", "Ga", "As", "Ga", "As", "As", "As", "As", "Ti", "Ti", "Ti", "Ti", "Ti", "Ti", "Ti", "Ti", "Ti", "Ti", "Ti", "N", "N", "N", "N", "N", "N", "N", "N", "N", "N", "N", "Ti", "Ti", "Ti", "Ti", "Ti", "Ti", "Ti", "Ti", "Ti", "Ti", "Ti", "N", "N", "N", "N", "N", "N", "N", "N", "N", "N", "N", "Ti", "Ti", "Ti", "Ti", "Ti", "Ti", "Ti", "Ti", "Ti", "Ti", "Ti", "N", "N", "N", "N", "N", "N", "N", "N", "N", "N", "N", "Ti", "Ti", "Ti", "Ti", "Ti", "Ti", "Ti", "Ti", "Ti", "Ti", "Ti", "N", "N", "N", "N", "N", "N", "N", "N", "N", "N", "N"], "cartesian_positions_angstrom": [[5.876, 11.491, -18.699], [2.951, 10.472, -18.65], [0.072, 9.409, -18.651], [0.792, 1.242, -18.625], [3.708, 2.21, -18.643], [5.166, 8.403, -18.62], [1.531, 4.28, -18.603], [7.359, 6.328, -18.612], [2.279, 7.406, -18.609], [6.62, 3.278, -18.609], [4.455, 5.35, -18.565], [6.38, 9.758, -17.474], [1.993, 2.552, -17.455], [1.263, 10.805, -17.46], [4.158, 0.5, -17.455], [7.111, 1.578, -17.425], [3.464, 8.745, -17.41], [5.656, 6.703, -17.389], [7.832, 4.638, -17.405], [0.556, 7.739, -17.405], [2.755, 5.682, -17.378], [4.925, 3.634, -17.397], [7.518, 11.128, -16.479], [4.678, 10.183, -16.433], [5.429, 1.842, -16.374], [3.196, 3.898, -16.339], [1.067, 6.069, -16.34], [2.427, 0.828, -16.355], [6.86, 8.08, -16.34], [1.798, 9.126, -16.249], [0.312, 2.991, -16.261], [3.936, 7.061, -16.21], [6.158, 5.005, -16.209], [5.895, 11.347, -14.466], [6.439, 3.031, -14.439], [2.254, 2.377, -14.412], [2.03, 7.394, -14.304], [0.29, 10.149, -14.285], [3.256, 10.544, -14.276], [5.872, 7.176, -14.194], [4.065, 5.284, -14.179], [7.94, 5.338, -14.124], [2.076, 2.965, -12.047], [5.869, 8.424, -12.037], [6.116, 3.071, -11.997], [3.823, 9.811, -12.012], [7.985, 9.674, -11.956], [1.948, 8.262, -11.915], [4.055, 4.383, -11.917], [0.114, 4.43, -11.868], [6.005, 1.398, -10.168], [1.979, 1.426, -10.12], [8.009, 11.322, -10.11], [3.965, 11.344, -10.096], [5.987, 7.109, -9.961], [2.029, 7.029, -9.857], [4.036, 5.677, -9.879], [-0.007, 5.741, -9.863], [6.008, 2.761, -8.07], [1.984, 2.802, -8.05], [6.013, 8.55, -7.997], [2.017, 8.57, -7.98], [-0.0, 9.964, -8.04], [4.019, 9.976, -8.036], [4.012, 4.182, -7.976], [7.99, 4.206, -7.982], [0.0, 0.0, -6.015], [6.015, 7.088, -6.015], [0.0, 5.671, -6.015], [6.015, 1.418, -6.015], [4.01, 0.0, -6.015], [2.005, 7.088, -6.015], [4.01, 5.671, -6.015], [2.005, 1.418, -6.015], [2.005, 2.835, -4.01], [0.0, 9.924, -4.01], [2.005, 8.506, -4.01], [0.0, 4.253, -4.01], [6.015, 2.835, -4.01], [4.01, 9.924, -4.01], [6.015, 8.506, -4.01], [4.01, 4.253, -4.01], [4.01, 5.671, -2.005], [2.005, 1.418, -2.005], [4.01, 11.341, -2.005], [2.005, 7.088, -2.005], [8.019, 5.671, -2.005], [6.015, 1.418, -2.005], [8.019, 11.341, -2.005], [6.015, 7.088, -2.005], [6.015, 8.506, 0.0], [4.01, 4.253, 0.0], [6.015, 2.835, 0.0], [4.01, 9.924, 0.0], [2.005, 8.506, 0.0], [0.0, 4.253, 0.0], [2.005, 2.835, 0.0], [0.0, 9.924, 0.0], [0.0, 0.0, 2.005], [6.015, 7.088, 2.005], [0.0, 5.671, 2.005], [6.015, 1.418, 2.005], [4.01, 0.0, 2.005], [2.005, 7.088, 2.005], [4.01, 5.671, 2.005], [2.005, 1.418, 2.005], [2.005, 2.835, 4.01], [0.0, 9.924, 4.01], [2.005, 8.506, 4.01], [0.0, 4.253, 4.01], [6.015, 2.835, 4.01], [4.01, 9.924, 4.01], [6.015, 8.506, 4.01], [4.01, 4.253, 4.01], [4.01, 5.671, 6.015], [2.005, 1.418, 6.015], [4.01, 0.0, 6.015], [2.005, 7.088, 6.015], [0.0, 5.671, 6.015], [6.015, 1.418, 6.015], [0.0, 0.0, 6.015], [6.015, 7.088, 6.015], [0.012, 4.187, 7.968], [3.992, 4.205, 7.991], [0.008, 9.958, 8.026], [3.999, 9.975, 8.042], [6.008, 8.574, 7.979], [2.01, 8.542, 8.006], [6.006, 2.8, 8.051], [2.007, 2.762, 8.072], [0.017, 5.713, 9.842], [3.997, 5.721, 9.894], [6.023, 7.039, 9.859], [8.007, 11.316, 10.084], [1.998, 7.116, 9.987], [4.004, 11.334, 10.115], [6.015, 1.4, 10.108], [1.988, 1.411, 10.18], [7.972, 4.435, 11.871], [4.072, 4.365, 11.888], [6.029, 8.275, 11.918], [4.066, 9.705, 11.973], [7.941, 9.784, 12.005], [1.993, 3.104, 12.003], [6.052, 2.935, 12.025], [1.97, 8.397, 12.104], [7.892, 5.366, 14.126], [3.977, 5.166, 14.175], [7.536, 10.648, 14.246], [1.952, 7.075, 14.249], [4.561, 10.236, 14.269], [6.036, 7.424, 14.289], [6.146, 2.354, 14.398], [2.114, 11.312, 14.468], [1.99, 3.125, 14.466], [0.078, 6.994, 16.23], [7.386, 3.833, 16.268], [4.429, 2.906, 16.286], [2.246, 4.977, 16.25], [5.921, 9.086, 16.285], [6.599, 0.793, 16.326], [2.985, 8.072, 16.351], [5.213, 5.997, 16.337], [1.566, 1.758, 16.431], [0.83, 10.142, 16.449], [3.671, 11.097, 16.481], [5.656, 4.241, 17.358], [0.548, 5.29, 17.398], [3.489, 6.339, 17.38], [7.842, 2.165, 17.406], [1.285, 8.368, 17.407], [4.92, 1.177, 17.41], [6.404, 7.362, 17.434], [2.732, 3.247, 17.449], [4.218, 9.402, 17.474], [7.115, 10.437, 17.471], [2.008, 11.446, 17.584], [6.135, 2.544, 18.607], [6.862, 5.611, 18.573], [1.762, 6.658, 18.598], [7.6, 8.68, 18.607], [3.948, 4.609, 18.61], [1.026, 3.575, 18.623], [4.693, 7.708, 18.638], [5.42, 10.773, 18.655], [3.248, 1.53, 18.674], [0.289, 0.489, 18.682], [2.497, 9.734, 18.704], [2.98, 8.015, 19.852], [0.061, 6.996, 19.827], [5.183, 5.973, 19.834], [3.718, 11.135, 19.884], [0.785, 10.095, 19.876], [5.905, 9.063, 19.847], [4.443, 2.904, 19.844], [1.52, 1.871, 19.867], [6.614, 0.835, 19.865], [2.25, 4.946, 19.826], [7.353, 3.921, 19.828], [2.03, 11.513, 21.096], [7.12, 10.442, 21.083], [4.199, 9.424, 21.08], [2.744, 3.244, 21.081], [7.841, 2.21, 21.075], [4.934, 1.177, 21.086], [3.461, 6.327, 21.039], [0.56, 5.313, 21.061], [5.66, 4.259, 21.052], [1.296, 8.402, 21.087], [6.382, 7.36, 21.052], [2.489, 9.767, 22.261], [7.591, 8.723, 22.246], [4.68, 7.7, 22.25], [3.226, 1.524, 22.263], [0.304, 0.498, 22.262], [5.412, 10.798, 22.258], [3.953, 4.62, 22.249], [1.03, 3.582, 22.255], [6.139, 2.558, 22.261], [1.763, 6.66, 22.243], [6.862, 5.631, 22.242], [1.526, 1.865, 23.449], [6.611, 0.841, 23.448], [3.693, 11.132, 23.429], [2.242, 4.951, 23.431], [7.355, 3.926, 23.458], [4.417, 2.884, 23.437], [2.952, 8.023, 23.423], [0.042, 7.011, 23.408], [5.162, 5.98, 23.432], [0.768, 10.102, 23.426], [5.896, 9.086, 23.439], [2.003, 11.513, 24.666], [7.104, 10.479, 24.653], [4.178, 9.426, 24.649], [2.737, 3.25, 24.674], [7.837, 2.226, 24.676], [4.92, 1.193, 24.675], [3.471, 6.323, 24.648], [0.54, 5.296, 24.647], [5.649, 4.268, 24.667], [1.274, 8.39, 24.636], [6.37, 7.349, 24.634]]}}, {"contact_face": "(311)", "contact_strains_percent": [5.5, -3.3], "area_angstrom2": 91.0, "formula": "As50Ga46N54Ti60", "electron_barrier_eV": 0.54, "hole_barrier_eV": 0.69, "interface_energy_J_per_m2": 1.9, "rough_electron_barriers_at_the_semiconductors_upper_and_lower_faces_from_the_field_in_its_middle_eV": [0.59, 0.48], "k_mesh": [4, 2, 1], "largest_force_eV_per_angstrom": 0.06, "relaxation_settled": true, "thickest_mixed_layer_angstrom": 0.0, "contact_atoms": 114, "contact_atoms_over_3.6_angstrom_from_the_semiconductors": 70, "structure_from_the_learned_potential": {"lattice_angstrom": [[4.01, 5.671, 0.0], [-12.029, 5.671, 0.0], [-2.458, -1.815, 37.077]], "species": ["N", "N", "N", "N", "N", "N", "Ti", "Ti", "Ti", "Ti", "Ti", "Ti", "N", "N", "N", "N", "N", "N", "Ti", "Ti", "Ti", "Ti", "Ti", "Ti", "N", "N", "N", "N", "N", "N", "Ti", "Ti", "Ti", "Ti", "Ti", "Ti", "As", "As", "Ga", "As", "As", "As", "As", "Ga", "Ga", "Ga", "As", "Ga", "Ga", "Ga", "Ga", "As", "Ga", "As", "As", "As", "Ga", "As", "Ga", "As", "Ga", "As", "Ga", "As", "Ga", "As", "Ga", "As", "Ga", "As", "Ga", "As", "Ga", "As", "Ga", "As", "Ga", "As", "Ga", "As", "Ga", "As", "Ga", "As", "Ga", "As", "Ga", "As", "Ga", "As", "Ga", "As", "Ga", "As", "Ga", "As", "Ga", "As", "Ga", "As", "Ga", "As", "Ga", "As", "Ga", "As", "Ga", "As", "Ga", "As", "Ga", "As", "As", "As", "Ga", "As", "As", "Ga", "Ga", "Ga", "As", "Ga", "Ga", "Ga", "Ga", "As", "As", "As", "As", "As", "Ga", "As", "Ti", "Ti", "Ti", "Ti", "Ti", "Ti", "N", "N", "N", "N", "N", "N", "Ti", "Ti", "Ti", "Ti", "Ti", "Ti", "N", "N", "N", "N", "N", "N", "Ti", "Ti", "Ti", "Ti", "Ti", "Ti", "N", "N", "N", "N", "N", "N", "Ti", "Ti", "Ti", "Ti", "Ti", "Ti", "N", "N", "N", "N", "N", "N", "Ti", "Ti", "Ti", "Ti", "Ti", "Ti", "N", "N", "N", "N", "N", "N", "Ti", "Ti", "Ti", "Ti", "Ti", "Ti", "N", "N", "N", "N", "N", "N", "Ti", "Ti", "Ti", "Ti", "Ti", "Ti"], "cartesian_positions_angstrom": [[-6.757, 6.578, -16.028], [-6.078, 3.728, -16.024], [-1.405, 6.555, -16.013], [-0.746, 3.72, -16.0], [-0.07, 0.879, -15.991], [-7.421, 9.399, -15.978], [-7.796, 4.785, -15.437], [-3.136, 7.585, -15.433], [-2.48, 4.751, -15.386], [-1.806, 1.919, -15.379], [2.867, 4.734, -15.36], [-8.482, 7.61, -15.359], [-4.809, 8.66, -14.743], [-4.147, 5.81, -14.692], [1.198, 5.806, -14.674], [-9.49, 5.798, -14.668], [-3.465, 2.954, -14.657], [-10.17, 8.616, -14.638], [-0.639, 6.77, -14.17], [-5.926, 6.805, -14.174], [-11.318, 6.768, -14.155], [0.131, 3.973, -14.056], [-6.597, 9.633, -14.047], [-5.198, 3.984, -14.067], [-2.195, 7.854, -13.539], [-6.878, 5.06, -13.526], [-0.846, 2.168, -13.49], [-1.578, 5.034, -13.478], [-8.252, 10.691, -13.431], [-7.539, 7.865, -13.399], [-3.739, 8.975, -13.067], [-8.432, 6.096, -12.958], [2.235, 6.096, -12.917], [-2.375, 3.298, -12.901], [-3.143, 6.133, -12.9], [-9.164, 8.949, -12.854], [0.889, 4.319, -11.646], [-4.337, 4.095, -11.618], [-5.233, 7.511, -11.601], [-5.559, 9.964, -11.507], [-9.892, 7.398, -10.358], [-2.045, 1.749, -10.369], [-2.095, 7.066, -10.259], [0.04, 0.45, -9.966], [0.052, 5.85, -9.946], [-8.314, 5.598, -9.802], [-6.139, 6.735, -9.62], [-3.948, 5.547, -9.717], [-2.043, 8.372, -8.125], [-9.971, 8.582, -8.09], [-1.923, 2.852, -8.045], [-8.001, 10.076, -8.147], [-6.11, 8.521, -7.973], [0.051, 4.316, -8.024], [-8.069, 4.127, -7.938], [-4.009, 4.07, -7.87], [-8.019, 5.671, -6.015], [-6.015, 7.088, -6.015], [-4.01, 5.671, -6.015], [-2.005, 7.088, -6.015], [0.0, 0.0, -6.015], [-10.024, 7.088, -6.015], [0.0, 5.671, -6.015], [-2.005, 1.418, -6.015], [-6.015, 8.506, -4.01], [-8.019, 4.253, -4.01], [-6.015, 2.835, -4.01], [-4.01, 4.253, -4.01], [2.005, 2.835, -4.01], [-8.019, 9.924, -4.01], [-2.005, 2.835, -4.01], [0.0, 4.253, -4.01], [-8.019, 5.671, -2.005], [-6.015, 7.088, -2.005], [-4.01, 5.671, -2.005], [-2.005, 7.088, -2.005], [-12.029, 5.671, -2.005], [-10.024, 7.088, -2.005], [0.0, 5.671, -2.005], [-2.005, 1.418, -2.005], [-6.015, 8.506, 0.0], [-8.019, 4.253, 0.0], [-6.015, 2.835, 0.0], [-4.01, 4.253, 0.0], [2.005, 2.835, 0.0], [-8.019, 9.924, 0.0], [-2.005, 2.835, 0.0], [0.0, 4.253, 0.0], [-8.019, 5.671, 2.005], [-6.015, 7.088, 2.005], [-4.01, 5.671, 2.005], [-2.005, 7.088, 2.005], [0.0, 0.0, 2.005], [-10.024, 7.088, 2.005], [0.0, 5.671, 2.005], [-2.005, 1.418, 2.005], [-6.015, 8.506, 4.01], [-8.019, 4.253, 4.01], [-6.015, 2.835, 4.01], [-4.01, 4.253, 4.01], [-10.024, 8.506, 4.01], [-8.019, 9.924, 4.01], [-2.005, 2.835, 4.01], [0.0, 4.253, 4.01], [-8.019, 5.671, 6.015], [-6.015, 7.088, 6.015], [-4.01, 5.671, 6.015], [-2.005, 7.088, 6.015], [0.0, 0.0, 6.015], [-10.024, 7.088, 6.015], [0.0, 5.671, 6.015], [-2.005, 1.418, 6.015], [-7.987, 9.92, 8.002], [-4.031, 4.242, 8.005], [1.98, 3.053, 7.81], [-0.027, 4.372, 8.025], [-4.029, 9.733, 8.009], [-1.967, 2.84, 8.101], [-1.979, 8.412, 8.12], [-6.087, 8.374, 8.138], [-9.87, 7.032, 9.454], [-7.953, 11.454, 9.873], [0.112, 5.944, 9.932], [-4.039, 5.708, 9.95], [-8.157, 5.393, 10.0], [-1.85, 1.646, 10.275], [-2.058, 7.134, 10.34], [-6.207, 6.954, 10.505], [-6.128, 10.07, 11.445], [0.64, 4.306, 11.634], [-10.54, 7.587, 11.588], [-4.563, 4.136, 11.677], [-6.58, 5.382, 12.872], [-7.24, 8.236, 12.875], [-1.935, 8.218, 12.876], [-1.277, 5.34, 12.938], [-0.619, 2.539, 12.968], [-7.888, 11.099, 12.961], [-3.466, 9.309, 13.407], [-8.154, 6.49, 13.44], [-2.841, 6.476, 13.462], [-8.782, 9.327, 13.478], [2.518, 6.479, 13.501], [-2.135, 3.645, 13.525], [-9.124, 4.721, 14.039], [1.565, 4.721, 14.071], [-3.819, 4.704, 14.081], [-4.392, 7.564, 14.145], [-9.762, 7.553, 14.148], [-3.072, 1.89, 14.176], [-6.206, 8.546, 14.634], [-5.543, 5.725, 14.644], [-0.202, 5.708, 14.669], [-4.882, 2.86, 14.678], [-10.876, 5.72, 14.693], [0.471, 2.871, 14.716], [-7.219, 6.752, 15.348], [-6.551, 3.928, 15.357], [-1.876, 6.752, 15.372], [-7.887, 9.589, 15.384], [-1.206, 3.926, 15.418], [-0.543, 1.074, 15.42], [-8.275, 4.954, 15.97], [-3.604, 7.792, 15.981], [-2.272, 2.11, 16.016], [2.42, 4.949, 16.012], [-2.931, 4.954, 16.014], [-8.93, 7.792, 16.006], [-4.0, 3.151, 16.606], [-4.659, 5.976, 16.586], [-5.332, 8.828, 16.573], [-9.989, 5.983, 16.592], [1.366, 3.15, 16.609], [0.684, 5.966, 16.605], [-5.666, 4.197, 17.264], [-6.329, 7.034, 17.253], [-6.994, 9.871, 17.272], [0.364, 1.359, 17.295], [-0.31, 4.191, 17.299], [-0.985, 7.027, 17.276], [-2.031, 5.231, 17.904], [-2.706, 8.067, 17.877], [-7.378, 5.234, 17.873], [-8.044, 8.071, 17.888], [3.317, 5.23, 17.908], [-1.367, 2.391, 17.907], [-3.732, 6.268, 18.529], [-4.402, 9.105, 18.516], [-9.077, 6.271, 18.528], [2.288, 3.429, 18.548], [1.616, 6.262, 18.55], [-3.065, 3.427, 18.54], [-0.095, 7.296, 19.18], [-4.768, 4.465, 19.174], [-5.438, 7.305, 19.154], [-6.104, 10.143, 19.171], [-10.782, 7.3, 19.195], [0.582, 4.463, 19.196], [-1.808, 8.337, 19.786], [-6.49, 5.504, 19.768], [-7.149, 8.341, 19.776], [-7.816, 11.174, 19.812], [-0.465, 2.66, 19.81], [-1.136, 5.499, 19.801], [-2.14, 3.704, 20.479], [-2.806, 6.562, 20.475], [-3.489, 9.383, 20.46], [-8.165, 6.561, 20.47], [-8.819, 9.379, 20.488], [2.534, 6.557, 20.497]]}, "structure_relaxed_in_r2scan": {"lattice_angstrom": [[4.01, 5.671, 0.0], [-12.029, 5.671, 0.0], [-2.476, -1.861, 37.12]], "species": ["N", "N", "N", "N", "N", "N", "Ti", "Ti", "Ti", "Ti", "Ti", "Ti", "N", "N", "N", "N", "N", "N", "Ti", "Ti", "Ti", "Ti", "Ti", "Ti", "N", "N", "N", "N", "N", "N", "Ti", "Ti", "Ti", "Ti", "Ti", "Ti", "As", "As", "Ga", "As", "As", "As", "As", "Ga", "Ga", "Ga", "As", "Ga", "Ga", "Ga", "Ga", "As", "Ga", "As", "As", "As", "Ga", "As", "Ga", "As", "Ga", "As", "Ga", "As", "Ga", "As", "Ga", "As", "Ga", "As", "Ga", "As", "Ga", "As", "Ga", "As", "Ga", "As", "Ga", "As", "Ga", "As", "Ga", "As", "Ga", "As", "Ga", "As", "Ga", "As", "Ga", "As", "Ga", "As", "Ga", "As", "Ga", "As", "Ga", "As", "Ga", "As", "Ga", "As", "Ga", "As", "Ga", "As", "Ga", "As", "Ga", "As", "As", "As", "Ga", "As", "As", "Ga", "Ga", "Ga", "As", "Ga", "Ga", "Ga", "Ga", "As", "As", "As", "As", "As", "Ga", "As", "Ti", "Ti", "Ti", "Ti", "Ti", "Ti", "N", "N", "N", "N", "N", "N", "Ti", "Ti", "Ti", "Ti", "Ti", "Ti", "N", "N", "N", "N", "N", "N", "Ti", "Ti", "Ti", "Ti", "Ti", "Ti", "N", "N", "N", "N", "N", "N", "Ti", "Ti", "Ti", "Ti", "Ti", "Ti", "N", "N", "N", "N", "N", "N", "Ti", "Ti", "Ti", "Ti", "Ti", "Ti", "N", "N", "N", "N", "N", "N", "Ti", "Ti", "Ti", "Ti", "Ti", "Ti", "N", "N", "N", "N", "N", "N", "Ti", "Ti", "Ti", "Ti", "Ti", "Ti"], "cartesian_positions_angstrom": [[-6.738, 6.586, -16.055], [-6.074, 3.736, -16.058], [-1.374, 6.569, -16.024], [-0.742, 3.727, -16.031], [-0.05, 0.898, -16.012], [-7.411, 9.405, -16.013], [-7.777, 4.773, -15.467], [-3.1, 7.601, -15.486], [-2.459, 4.766, -15.425], [-1.777, 1.941, -15.439], [2.886, 4.745, -15.404], [-8.444, 7.617, -15.43], [-4.79, 8.662, -14.763], [-4.136, 5.821, -14.728], [1.216, 5.811, -14.713], [-9.47, 5.81, -14.71], [-3.445, 2.973, -14.692], [-10.149, 8.634, -14.67], [-0.603, 6.771, -14.166], [-5.944, 6.783, -14.206], [-11.304, 6.761, -14.168], [0.086, 3.95, -14.095], [-6.606, 9.632, -14.1], [-5.217, 3.965, -14.112], [-2.183, 7.858, -13.557], [-6.888, 5.068, -13.569], [-0.832, 2.166, -13.504], [-1.572, 5.018, -13.51], [-8.253, 10.683, -13.487], [-7.533, 7.867, -13.432], [-3.731, 8.982, -13.105], [-8.444, 6.117, -13.018], [2.226, 6.109, -12.984], [-2.405, 3.27, -12.942], [-3.128, 6.132, -12.992], [-9.176, 8.934, -12.918], [0.908, 4.364, -11.68], [-4.35, 4.171, -11.665], [-5.209, 7.483, -11.64], [-5.578, 9.977, -11.542], [-9.892, 7.402, -10.294], [-2.062, 1.741, -10.338], [-2.109, 7.05, -10.227], [0.034, 0.488, -9.89], [0.041, 5.851, -9.95], [-8.341, 5.59, -9.797], [-6.142, 6.723, -9.65], [-3.947, 5.528, -9.701], [-2.043, 8.359, -8.127], [-9.998, 8.587, -8.075], [-1.925, 2.843, -8.049], [-8.016, 10.06, -8.109], [-6.113, 8.51, -7.992], [0.028, 4.32, -8.011], [-8.065, 4.122, -7.924], [-4.02, 4.058, -7.847], [-8.019, 5.671, -6.015], [-6.015, 7.088, -6.015], [-4.01, 5.671, -6.015], [-2.005, 7.088, -6.015], [0.0, 0.0, -6.015], [-10.024, 7.088, -6.015], [0.0, 5.671, -6.015], [-2.005, 1.418, -6.015], [-6.015, 8.506, -4.01], [-8.019, 4.253, -4.01], [-6.015, 2.835, -4.01], [-4.01, 4.253, -4.01], [2.005, 2.835, -4.01], [-8.019, 9.924, -4.01], [-2.005, 2.835, -4.01], [0.0, 4.253, -4.01], [-8.019, 5.671, -2.005], [-6.015, 7.088, -2.005], [-4.01, 5.671, -2.005], [-2.005, 7.088, -2.005], [-12.029, 5.671, -2.005], [-10.024, 7.088, -2.005], [0.0, 5.671, -2.005], [-2.005, 1.418, -2.005], [-6.015, 8.506, 0.0], [-8.019, 4.253, 0.0], [-6.015, 2.835, 0.0], [-4.01, 4.253, 0.0], [2.005, 2.835, 0.0], [-8.019, 9.924, 0.0], [-2.005, 2.835, 0.0], [0.0, 4.253, 0.0], [-8.019, 5.671, 2.005], [-6.015, 7.088, 2.005], [-4.01, 5.671, 2.005], [-2.005, 7.088, 2.005], [0.0, 0.0, 2.005], [-10.024, 7.088, 2.005], [0.0, 5.671, 2.005], [-2.005, 1.418, 2.005], [-6.015, 8.506, 4.01], [-8.019, 4.253, 4.01], [-6.015, 2.835, 4.01], [-4.01, 4.253, 4.01], [-10.024, 8.506, 4.01], [-8.019, 9.924, 4.01], [-2.005, 2.835, 4.01], [0.0, 4.253, 4.01], [-8.019, 5.671, 6.015], [-6.015, 7.088, 6.015], [-4.01, 5.671, 6.015], [-2.005, 7.088, 6.015], [0.0, 0.0, 6.015], [-10.024, 7.088, 6.015], [0.0, 5.671, 6.015], [-2.005, 1.418, 6.015], [-7.999, 9.936, 8.003], [-4.044, 4.254, 7.999], [1.964, 3.072, 7.798], [-0.055, 4.371, 8.014], [-4.044, 9.722, 7.979], [-1.993, 2.844, 8.069], [-1.981, 8.406, 8.126], [-6.114, 8.362, 8.154], [-9.911, 7.066, 9.45], [-8.018, 11.531, 9.842], [0.104, 5.927, 9.935], [-4.063, 5.727, 9.965], [-8.212, 5.424, 9.949], [-1.92, 1.686, 10.218], [-2.062, 7.133, 10.316], [-6.25, 6.956, 10.461], [-6.052, 10.107, 11.512], [0.709, 4.325, 11.656], [-10.563, 7.507, 11.623], [-4.53, 4.143, 11.692], [-6.527, 5.412, 12.92], [-7.188, 8.241, 12.896], [-1.895, 8.218, 12.884], [-1.224, 5.374, 12.979], [-0.586, 2.55, 13.015], [-7.869, 11.089, 12.995], [-3.418, 9.331, 13.45], [-8.117, 6.504, 13.445], [-2.81, 6.496, 13.479], [-8.754, 9.325, 13.497], [2.548, 6.496, 13.513], [-2.098, 3.676, 13.536], [-9.076, 4.732, 14.074], [1.611, 4.754, 14.084], [-3.751, 4.733, 14.094], [-4.371, 7.59, 14.137], [-9.704, 7.582, 14.16], [-3.068, 1.914, 14.156], [-6.192, 8.547, 14.648], [-5.526, 5.72, 14.658], [-0.19, 5.703, 14.687], [-4.868, 2.867, 14.691], [-10.862, 5.723, 14.696], [0.489, 2.872, 14.723], [-7.218, 6.752, 15.39], [-6.528, 3.93, 15.374], [-1.866, 6.75, 15.415], [-7.871, 9.594, 15.399], [-1.2, 3.913, 15.439], [-0.536, 1.07, 15.458], [-8.254, 4.96, 15.985], [-3.591, 7.789, 15.982], [-2.271, 2.107, 16.01], [2.444, 4.949, 16.024], [-2.903, 4.961, 16.025], [-8.913, 7.796, 16.015], [-3.977, 3.151, 16.618], [-4.657, 5.972, 16.582], [-5.31, 8.834, 16.583], [-9.992, 5.978, 16.6], [1.377, 3.152, 16.623], [0.688, 5.972, 16.593], [-5.656, 4.188, 17.284], [-6.314, 7.03, 17.274], [-6.986, 9.861, 17.292], [0.375, 1.353, 17.316], [-0.3, 4.188, 17.313], [-0.975, 7.018, 17.294], [-2.029, 5.215, 17.923], [-2.701, 8.057, 17.887], [-7.371, 5.221, 17.886], [-8.043, 8.05, 17.892], [3.322, 5.225, 17.917], [-1.364, 2.374, 17.913], [-3.726, 6.252, 18.538], [-4.399, 9.087, 18.527], [-9.073, 6.253, 18.54], [2.296, 3.415, 18.56], [1.62, 6.246, 18.561], [-3.06, 3.411, 18.555], [-0.083, 7.279, 19.184], [-4.756, 4.449, 19.189], [-5.426, 7.272, 19.165], [-6.087, 10.122, 19.188], [-10.776, 7.279, 19.198], [0.594, 4.443, 19.205], [-1.804, 8.307, 19.79], [-6.488, 5.48, 19.77], [-7.144, 8.315, 19.782], [-7.82, 11.143, 19.813], [-0.459, 2.639, 19.813], [-1.135, 5.476, 19.809], [-2.139, 3.672, 20.493], [-2.796, 6.525, 20.508], [-3.479, 9.353, 20.46], [-8.141, 6.534, 20.486], [-8.825, 9.342, 20.498], [2.552, 6.528, 20.524]]}}], "notes_on_the_results": {"notes": ["in cell 3 the two interfaces together are rich in the semiconductor's anions, as the search could choose among a face's endings and add atoms; a real contact with fewer to draw on could have another barrier", "the chemical potentials given are in the middle of the range that the two crystals allow; the search could add or remove atoms at those, as if from a reservoir, and the interface energy includes what that gained; had the two crystals been their only source, with pure elements left over, the same cells would give about 2.8 J/m², or less if those elements reacted in turn", "the calculated gap is 0.2 to 0.4 eV narrower than the measured one"]}, "run_times": ["structure search with the learned potential PET-MAD, 6 runs (124 to 255 atoms): 443 to 1,440 s each on 16 vCPUs (AMD EPYC).", "r²SCAN relaxation in our DFT code, 2 runs (202 to 210 atoms): 347 to 360 s each on 16 vCPUs (AMD EPYC).", "r²SCAN single point in our DFT code (202 atoms): 850 s on 60 vCPUs (Intel Xeon).", "r²SCAN relaxation in our DFT code (243 atoms): 275 s on 60 vCPUs (AMD EPYC).", "r²SCAN single point in our DFT code, 2 runs (210 to 243 atoms): 138 to 167 s each on 60 vCPUs (AMD EPYC, Intel Xeon)."]}